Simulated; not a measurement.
{"formula": "PbTe", "space_group": "Fm-3m", "property": "Bader charges", "method": {"name": "r²SCAN+rVV10, with Bader's analysis of the density", "program": "our DFT code", "known_error": "In our tests on over 100 crystals, our DFT code's and VASP's mean charges of an element differed by 0.01 e in the median, and by about 0.3 e at most, in perchlorates, where our DFT code's match a calculation with all the electrons."}, "notes": ["A Bader charge is not an oxidation state: in a salt it's usually smaller, and in an alloy it also counts how the atoms share the space.", "Our own script averages the atoms' charges, and gives any maximum of the density on a bond between two like atoms of a non-metal or metalloid to those atoms.", "The values leave out spin–orbit coupling.", "The remaining notes are on the crystal's structure and ground state.", "The ground state's two gaps alone don't show whether spin–orbit coupling has inverted the bands.", "Without spin–orbit coupling, the gap in r²SCAN+rVV10 of a compound of Pb, Bi or Po can be far wider than the real one, as it is in PbTe and Bi₂Te₃.", "With spin–orbit coupling a gap in r²SCAN+rVV10 is usually too narrow, unless the bands are inverted, so it needn't be nearer the real one than the gap without."], "structure": {"cell": {"a": 6.49}, "sites": [["Pb", "4a", 0, 0, 0], ["Te", "4b", 0.5, 0.5, 0.5]], "relaxed_in": "r²SCAN+rVV10", "starting_structure": "a calculated one from the Materials Project"}, "values": {"mean_charges_e": {"Pb": 0.77, "Te": -0.77}, "mean_basin_volumes_Å3": {"Pb": 27.7, "Te": 40.7}}, "ground_state": {"method": "r²SCAN+rVV10", "program": "our DFT code", "energy_above_hull_meV_per_atom": 0, "magnetic_order": "none"}, "notes_on_the_results": {"notes": ["The remaining notes are on the crystal's structure and ground state.", "The crystal's relaxation began in space group Pnma with 8 atoms in the primitive cell, and ended within 0.03 Å of the higher symmetry of space group Fm-3m."]}, "run_times": {"this_property": ["Our DFT code, r²SCAN+rVV10 single point with Bader charges (2 atoms, 8×8×8 k-mesh): 2 s on 4 vCPUs (AMD EPYC)."]}}